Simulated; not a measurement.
{"formula": "Ti2MnPtC", "space_group": "P4/mmm", "property": "magnetic ground state among collinear orders", "method": {"name": "r²SCAN", "program": "dft", "known_error": "On metals of V to Ni other than oxides and halides in our tests, it told rightly whether a magnet has a net moment or is an antiferromagnet in 82 of 96, made strong magnets' net moments 14% too large on average, and gave moments to 13 of 22 that have no magnetic order. Its competing phases and elements may have used any of our builds. Put on one zero, their energies agreed within 0.13 meV per atom in nine of ten, but about one magnetic run in fifty ended in another state."}, "notes": ["The moments are spins alone, and a site's is that within a sphere whose radius is about 0.4 of its atom's shortest bond.", "The values with spin–orbit coupling rest on a further run, with no atom moved and the spins started along c. All the others leave it out.", "Plain r²SCAN's moments in the antiferromagnetic metals that we tested were about right where the measured ones are large, but 1 to 2 μB too high where those are about 2 μB or less. Plain r²SCAN also gives moments, small or large, to many metals that have no magnetic order."], "caution": "Some of these results are doubtful; see the notes after them.", "values": {"magnetic_order": "antiferromagnetic", "kind_of_order_is_decided_in_this_method": true, "net_moment_μB_per_formula_unit": 0.0, "site_moments_μB": {"Mn": [2.9, -2.9], "Pt": [0.1, -0.1]}, "with_spin_orbit": {"sizes_of_spin_moments_μB": {"Mn": 2.9}}, "without_it_on_the_same_k_points": {"sizes_of_spin_moments_μB": {"Mn": 2.9}}, "list_of_orders": [{"order": "the ground state's order (spins opposed in all of the Mn–Mn pairs at 3.93 Å and none at 4.14 Å)", "energy_meV_per_magnetic_atom": -40}, {"order": "spins opposed in all of the Mn–Mn pairs at 3.93 Å and 1/4 at 4.14 Å", "energy_meV_per_magnetic_atom": -22}, {"order": "spins opposed in all of the Mn–Mn pairs at 3.93 Å and half at 4.14 Å", "energy_meV_per_magnetic_atom": -9.1}, {"order": "parallel spins", "energy_meV_per_magnetic_atom": 0}]}, "structure": {"cell": {"a": 4.167, "c": 3.882}, "sites": [["Ti", "2e", 0, 0.5, 0.5], ["Mn", "1a", 0, 0, 0], ["Pt", "1c", 0.5, 0.5, 0], ["C", "1b", 0, 0, 0.5]], "relaxed_in": "r²SCAN", "starting_structure": "a calculated one from the Alexandria database"}, "ground_state": {"method": "r²SCAN", "program": "dft", "energy_above_hull_meV_per_atom": 132}, "notes_on_the_results": {"notes": ["By their coarse meshes of k-points, the list's energies can be several meV off.", "Spins are opposed in all of the Mn–Mn pairs at 3.88 Å and in none at 4.17 Å. The spins form alternating (001) layers, 3.9 Å apart.", "This is the lowest state found from eight collinear starts. The list's distances and energies, per Mn, are from rougher runs with fewer k-points, on the structure relaxed from parallel spins. With the two compared states relaxed and with the full k-points, this state lies 48 meV per Mn below parallel spins. The list leaves out further states, from +57 up."]}}